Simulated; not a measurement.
{"formula": "KSr2NpCl8", "space_group": "P2/m", "property": "Mössbauer parameters", "of": {"nucleus": "237Np"}, "method": {"name": "r²SCAN", "program": "dft", "known_error": "In our tests its isomer shifts missed 6 measured ones by 6 mm/s on average, of a range of 92."}, "notes": ["The parameters are for atoms at rest. They are calculated with harder PAW data than usual. Velocities are for the γ ray of 59.54 keV. They are calculated without the U, on the structure and in the magnetic order that r²SCAN+U gave. The coupling is eQVzz, for the ground level's tabulated quadrupole moment Q of +3886 mb (Stone, IAEA, INDC(NDS)-0833, 2021).", "The isomer shift is against NpAl₂, from the density at the nucleus by a straight line that is fitted to the measured shifts of 6 sites. So few sites, of which only one is in a metal, make the known error itself unsure. The one of Np(VI) was missed by 16 mm/s when it was left out of the fit. We haven't compared this nucleus's calculated couplings with measured ones.", "Spin–orbit coupling is left out, which can move the gradients at and beside Np. In our tests it moved some heavy elements' by next to nothing, and Bi's in Bi₂Se₃ by over half.", "The gradients are those of the magnetic state, whose order, uneven filling of the orbitals or slight distortion can give a site a gradient or an asymmetry that the structure's symmetry forbids.", "The remaining notes are on the crystal's structure and ground state.", "The ground state's moments on neptunium are the spins alone, without the orbital moments that spin–orbit coupling brings. The real moments on neptunium, and their order, may be quite different, or they may vanish.", "With spin–orbit coupling a gap in r²SCAN+U is usually too narrow, so it needn't be nearer the real one than the gap without.", "r²SCAN+U can choose the wrong magnetic order, or give one to a crystal that really has none."], "caution": "The crystal's structure or ground state is in some doubt; see the notes after the results.", "values": {"sites": {"Np": {"isomer_shift_mm_per_s": 31, "quadrupole_coupling_mm_per_s": null}}}, "structure": {"cell": {"a": 6.656, "b": 8.996, "c": 6.652, "beta": 90.24}, "sites": [["K", "1a", 0, 0, 0], ["Sr", "2l", 0.5, 0.2455, 0.5], ["Np", "1b", 0, 0.5, 0], ["Cl", "2m", 0.2681, 0, 0.3635], ["Cl", "2n", 0.2591, 0.5, 0.3354], ["Cl", "4o", 0.2405, 0.2796, 0.8476]], "relaxed_in": "r²SCAN+U (U = 1 eV on Np)", "starting_structure": "a calculated one from the Alexandria database"}, "ground_state": {"method": "r²SCAN+U", "program": "dft", "energy_above_hull_meV_per_atom": 69, "magnetic_order": "ferromagnetic", "kind_of_order_is_decided_in_this_method": false}, "notes_on_the_results": {"notes": ["At Np the calculation gives a quadrupole coupling eQVzz of +34.04 mm/s, from Vzz = +17.4 at 75° to its shortest bond (to Cl) and η = 0.34, with Vzz in 10²¹ V/m².", "No quadrupole coupling is given as a value, since the f shell may be partly filled, and this calculation can't be relied on for which of its orbitals are filled.", "No hyperfine field is given, since at Np it usually comes mostly from the 5f electrons' orbital moment, which needs spin–orbit coupling.", "The remaining notes are on the crystal's structure and ground state.", "The magnetic order is undecided, since the lowest states are too close to rank with confidence.", "The electrons with a U may settle in several states, and this is the lowest that a search found in this cell."]}, "run_times": {"this_property": ["r²SCAN single point (12 atoms, 24 k-points, spin-polarised): 31 s on 4 vCPUs (Intel Xeon).", "r²SCAN single point (12 atoms, 96 k-points, spin-polarised): 25 s on 16 vCPUs (Intel Xeon).", "r²SCAN single point with electric field gradients (12 atoms, 96 k-points, spin-polarised, 800 eV cutoff): 69 s on 16 vCPUs (Intel Xeon).", "Together these used 27 vCPU-minutes."]}}